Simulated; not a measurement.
{"formula": "Ca2Cu", "space_group": "C2/m", "property": "electric field gradients and quadrupole couplings", "method": {"name": "r²SCAN", "program": "dft", "known_error": "In our tests on 74 crystals, 83 quadrupole couplings of various elements lay typically 10% from the measured ones, and within 25% four times in five, though small ones can be far off."}, "notes": ["The gradients are for atoms at rest. Vzz is the tensor's principal value of largest size. A coupling is the size of eQVzz/h, for the isotope's tabulated quadrupole moment Q (Stone, IAEA, INDC(NDS)-0833, 2021). A site's number counts its element's sites in the structure's order."], "caution": "Some of these results are doubtful; see the notes after them.", "values": {"sites": {"Ca1": {"Vzz_1e21_V_per_m2": 1.81, "asymmetry": 0.84, "isotope": "43Ca", "quadrupole_coupling_size_MHz": 1.79, "highest_NQR_line_MHz": 0.354}, "Ca2": {"Vzz_1e21_V_per_m2": 1.36, "asymmetry": 0.68, "isotope": "43Ca", "quadrupole_coupling_size_MHz": 1.34, "highest_NQR_line_MHz": 0.273}, "Cu": {"Vzz_1e21_V_per_m2": 3.22, "asymmetry": 0.63, "Vzz_axis": "at 88° to its shortest bond (to Cu)", "isotope": "63Cu", "quadrupole_coupling_size_MHz": 17.1, "highest_NQR_line_MHz": 9.11}}}, "structure": {"cell": {"a": 14.836, "b": 4.149, "c": 6.061, "beta": 101.02}, "sites": [["Ca", "4i", 0.0856, 0, 0.2908], ["Ca", "4i", 0.341, 0, 0.1783], ["Cu", "4i", 0.2651, 0, 0.6109]], "relaxed_in": "r²SCAN", "starting_structure": "a calculated one from the Open Quantum Materials Database"}, "ground_state": {"method": "r²SCAN", "program": "dft", "energy_above_hull_meV_per_atom": 0, "magnetic_order": "none"}, "notes_on_the_results": {"notes": ["By Löwdin's projections, Cu's d orbitals hold 9.78 electrons, and dxy + dx²−y² − (dxz + dyz)/2 − dz² is 0.00, with z along the axis of Vzz. These counts move charge from anions to cations, so they compare only between sites with like neighbours, and to about 0.03 electron. A positive imbalance makes Vzz more positive, but uneven p orbitals, which aren't counted, often outweigh it.", "At Ca1 and Ca2, a coarser mesh of k-points may change the gradient by up to a quarter, or by 0.04 × 10²¹ V/m² where it is small.", "Where the asymmetry is near 1, Vzz's sign and axis say little."]}, "run_times": {"this_property": ["r²SCAN single point with electric field gradients, 2 runs (6 atoms): 14 s (1,152 k-points) and 22 s (2,400 k-points) on 16 vCPUs (AMD EPYC).", "r²SCAN single point (6 atoms, 540 k-points): 28 s on 4 vCPUs (AMD EPYC).", "Together these used 11 vCPU-minutes."]}}